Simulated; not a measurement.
{"formula": "ZnFeF4", "space_group": "Cmmm", "property": "surface energy and band edges", "of": {"face": "(1 0 0)", "termination": "F, with ZnFeF2 at 1.35 Å beneath it as cut"}, "method": {"name": "r²SCAN+U (U = 2.5 eV on Fe) on a slab, with HSE06 for the band edges that are marked so", "program": "dft", "known_error": "Magnets with a gap are untested, and on ten faces of other crystals ionisation energies were on average 0.8 eV too low in r²SCAN and 0.4 eV off in HSE06, and up to 1.7 and 1.1 too low. No slab in those tests had a U."}, "notes": ["The slab was started in the crystal's magnetic order, and no other was tried at the face.", "The band edges are the crystal's own, and leave out the face's states in the gap.", "The moments are sizes, for each element's outermost atoms, however deep those lie. Each is within a sphere whose radius is about 0.4 of its atom's shortest bond, so a change in that bond at the face changes the value by that alone.", "The cut breaks 9.3 Zn–F (1.98 Å) bonds per nm², for the two new faces together.", "In the slab's middle, the orbitals that have a U started from the crystal's own filling. Near its faces they went on from a thinner slab's, which had started from that too. The free atoms were slightly shaken. The outer ions' other fillings weren't searched, and one may lie lower.", "The slab is bare and stoichiometric. A learned potential (PET-OMat) chose its cut and starting positions, from which r²SCAN+U relaxed it, with its middle held. A reconstruction may have been missed.", "The remaining notes are on the crystal's structure and ground state.", "In our tests on five chlorides and bromides, the gap in r²SCAN with a U was up to 1.5 eV too narrow. We have tested no fluoride, whose gap may be several eV too narrow.", "r²SCAN+U can choose the wrong magnetic order, or give one to a crystal that really has none."], "caution": "Some of these results are doubtful; see the notes after them.", "structure": {"cell": {"a": 6.653, "b": 6.655, "c": 3.219}, "sites": [["Zn", "2a", 0, 0, 0], ["Fe", "2c", 0.5, 0, 0.5], ["F", "4g", 0.2972, 0, 0], ["F", "4j", 0, 0.1962, 0.5]], "relaxed_in": "r²SCAN+U (U = 2.5 eV on Fe)", "starting_structure": "a calculated one from the Alexandria database", "slab": {"atoms": 36, "thickness_A": 20.0, "surface_cell": {"a": 3.22, "b": 6.65, "gamma": 90.0}}}, "values": {"surface_energy_J_per_m2": 0.74, "ionisation_energy_eV": 6.5, "electron_affinity_eV": 4.34, "ionisation_energy_hse06_eV": 6.72, "electron_affinity_hse06_eV": 3.88, "gap_at_face_eV": 1.27, "filled_surface_states_above_valence_top_eV": 0.76, "empty_surface_states_below_conduction_bottom_eV": 0.14, "tensile_surface_stress_averaged_over_directions_N_per_m": 0.6, "outer_atoms_move_out_from_slab_middle_A": {"F": -0.05}, "moment_within_spheres_of_topmost_atoms_μB": {"Fe": 3.44}, "their_moment_within_spheres_in_the_crystal_μB": {"Fe": 3.47}}, "ground_state": {"method": "r²SCAN+U", "program": "dft", "energy_above_hull_meV_per_atom": 7, "magnetic_order": "antiferromagnetic"}, "notes_on_the_results": {"notes": ["Those differ slightly, which adds to the error of any difference between the runs, and can by itself fail a check.", "In HSE06 the crystal and the slab may have their open shells in different states, so its band edges are less sure."]}, "run_times": {"this_property": ["The learned potential PET-OMat, first guess at the structure, which DFT may not use (12 atoms): 9 s on 4 vCPUs (AMD EPYC).", "The learned potential PET-OMat, screening and relaxations of candidate slabs, 3 runs (at most 96 atoms): from 31 s (1 face) to 5.4 min (13 faces) on 16 vCPUs (AMD EPYC), summing to 7.5 min.", "r²SCAN+U relaxation in a fixed cell, 3 runs (spin-polarised, cell with vacuum): from 5.2 min (24 atoms, 15 k-points, 6 steps) to 18 min (36 atoms, 10 k-points, 7 steps) on 16 vCPUs (AMD EPYC), summing to 37 min.", "r²SCAN+U single point, 4 runs (spin-polarised): from 9 s (12 atoms, 112 k-points) to 37 s (24 atoms, 8 k-points, cell with vacuum) on 4 vCPUs, summing to 65 s.", "r²SCAN+U single point, 5 runs (spin-polarised, cell with vacuum): from 24 s (24 atoms, 28 k-points) to 84 s (60 atoms, 21 k-points) on 16 vCPUs (AMD EPYC), summing to 4.0 min.", "r²SCAN+U relaxation in a fixed cell, 6 runs (spin-polarised): from 29 s (12 atoms, 112 k-points, 5 steps) to 3.4 min (24 atoms, 15 k-points, cell with vacuum, 15 steps) on 16 vCPUs (AMD EPYC), summing to 10 min.", "r²SCAN+U single point, 3 runs (spin-polarised, cell with vacuum): from 51 s (24 atoms, 28 k-points) to 9.2 min (60 atoms, 21 k-points) on 16 vCPUs (AMD EPYC), summing to 12 min.", "r²SCAN+U single point (24 atoms, 8 k-points, spin-polarised, cell with vacuum): 89 s on 4 vCPUs (Intel Xeon).", "r²SCAN+U single point with band energies (36 atoms, 28 k-points, bands at 38 k-points, spin-polarised, cell with vacuum): 3.0 min on 16 vCPUs (AMD EPYC).", "HSE06 single point with band energies (12 atoms, 72 k-points, bands at 1 k-point, spin-polarised): 14 s on 16 vCPUs (AMD EPYC).", "r²SCAN+U single point with band energies (12 atoms, 72 k-points, bands at 1 k-point, spin-polarised): 8 s on 4 vCPUs (AMD EPYC).", "r²SCAN+U single point with band energies, 2 runs (spin-polarised, cell with vacuum): 81 s (36 atoms, 28 k-points, bands at 38 k-points) and 2.6 min (60 atoms, 21 k-points, bands at 29 k-points) on 16 vCPUs (AMD EPYC).", "HSE06 single point, with its SCF unconverged, 2 runs (24 atoms, 8 k-points, spin-polarised, cell with vacuum): 90 s to 1.9 min each on 16 vCPUs (AMD EPYC).", "HSE06 single point, 3 runs (8 k-points, spin-polarised, cell with vacuum): from 10 min (24 atoms) to 40 min (36 atoms) on 16 vCPUs (AMD EPYC), summing to 62 min.", "r²SCAN+U relaxation in a fixed cell, with its SCF unconverged (36 atoms, 10 k-points, spin-polarised, cell with vacuum): 3.9 min on 16 vCPUs (AMD EPYC).", "Together these used 39 vCPU-hours.", "These runs were for 3 cuts of its faces together."]}}